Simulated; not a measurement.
{"title": "Selective deposition: the packing of a layer of SiMe₃(NEt₂) [(diethylamino)trimethylsilane] on bare Ru(0001)", "series": [{"series": "Selective deposition: a layer of SiMe₃(NEt₂) [(diethylamino)trimethylsilane] on each surface", "what_changes": "the surface"}, {"series": "Selective deposition: a layer of each inhibitor on bare Ru(0001)", "what_changes": "the inhibitor"}], "layer": "a layer of SiC₇H₁₈N from SiMe₃(NEt₂), held by C–Ru and N–Ru bonds", "equation": "SiMe₃(NEt₂) → SiC₇H₁₈N* + ½ H₂", "notation": "A star marks what is bound to the surface.", "method": {"slab": "The slab was cut from the bulk crystal, with 4 atomic layers. The lowest 2 are held at the bulk's places. Its pattern was then repeated in a wider cell. For this record DFT relaxed all but the 50 held atoms of the slab's 100 (Ru₁₀₀), in a periodic cell of 13.49 by 13.49 Å at 120° (1.57 nm²) that is 25 Å high.", "dft": "Plane-wave PAW DFT, with a cutoff of 510 eV (around which the plane waves fade out), a 2×2 mesh of k-points shifted from Γ by 0.5 and 0.5 of a step, Gaussian smearing of 0.2 eV and a dipole correction. Each gas is one molecule in a box, at the same cutoff. Structures were converged on r²SCAN+rVV10's own forces, nearly always to 0.04 eV/Å, and to 0.1 unless a doubt says otherwise, by our optimiser, in which a learned potential only chooses the next point. Each energy is then a single point with a search for lower electronic states, magnetic ones included. The values in optB88-vdW, rev-vdW-DF2 and RPBE are such single points on r²SCAN+rVV10's structures, and not those methods' own minima or saddles. RPBE has no dispersion term, so can put a state that dispersion binds, as it does a large adsorbed molecule, far too high.", "form": "Its form is the product of a first reaction on the clean face: scission of one of its C–H bonds. Our rule on r²SCAN+rVV10's rates picked it as the likeliest to last, of the forms that were calculated. The hydrogen that it leaves on the face is taken to go as H₂, with no barrier calculated. The fragment may well go on to lose more, which this layer leaves out.", "search": "Molecules were added one at a time, from 405 starts in all, which the potential PET-MAD (PET-MAD-S 1.6, learned from r²SCAN without spin), with D3(BJ) added, relaxed and ranked. The molecules could change their sites, and evenly spaced starts were tried too. The best were also annealed from 450 K with a second learned potential. At each listed coverage DFT took a few steps from the best few of each search, and relaxed the lowest. A lower packing may exist."}, "known_errors": ["This method's transition states missed our check against measurements: r²SCAN+rVV10 put 18 of 19, mostly of small molecules on silicon and metals, lower against the gas than experiments do, and was off by 0.38 eV on average (76% of their mean size, or 3.7 decades in a rate at 250 °C), and rev-vdW-DF2 by 0.30 eV (59%). A second check judged r²SCAN+rVV10's mean errors by pass marks that we fixed beforehand. Its measurements are mostly of small molecules, and its desorptions mostly of weakly bound ones, near 200 K. The 55 free-energy barriers to desorption from metals were 22% off, mostly too high, which passes, but is no better than guessing one value for all (rev-vdW-DF2 was 30% off, mostly too low, and misses). Without Au and Ag r²SCAN+rVV10's error is 32%, which would miss. The 31 on bare oxides and graphite were 18% off, which passes (rev-vdW-DF2 was 29% off, and misses). The 20 prefactors of desorption were 1.5 decades off, mostly too high, which only just passes, but is no better than guessing one value for all. The 16 free-energy barriers to a first reaction on metals were 26% off, mostly too low, which misses (rev-vdW-DF2 was 26% off, mostly too low, and misses). The 14 free-energy barriers to a layer's decomposition on metals were 51% off, mostly too high, which misses, and is no better than guessing one value for all (rev-vdW-DF2 was 50% off, and misses). The worst was four times too high, in a perfect layer that left its fragments no free site, and 3 more layers gave no value. The 10 chances that a precursor reacts at a collision were 4.2 decades off, too high in 8, which misses, and is no better than guessing one value for all (rev-vdW-DF2 was 4.0 decades off, too high in 8, and misses). About half of those references are our estimates from the dose that saturates a face, whereas the calculation is for its best site. The 12 chances that H₂ or CH₄ reacts at a collision with a metal were 1.6 decades off, too high in 12, which passes (rev-vdW-DF2 was 1.0 decades off, too high in 10, and passes). The 43 full layers' densities were 27% off, which misses. On metals the outcome was right for 42 of 43 molecules that react on heating, and 18 of 27 that leave whole, which misses. Another 5 of its slowest cases hadn't ended. No rate was checked for a precursor of Mo, Ru or Hf, on a native oxide, or for any precursor on a layer.", "Of 30 random early layers that were searched again, twice as hard and from another seed, 28 (nine on conductors) were compared in r²SCAN+rVV10, as the other two had since been given another form. The full layer's count changed in 10 (36%), by one molecule in seven and by two in three, so its density is rough. At the same coverage the mean energy of adding moved by 0.05 eV on average (4% of its mean size), either way. The first molecule's moved by over 0.1 eV in five, and by 0.69 eV (32%) at most.", "Every molecule takes one form, that of the first on the clean face, and counts only if it lies about as close to the face as that. Later reactions, such as further bonds to the face or cross-links, are left out, as are the barriers to adding each molecule. The cell holds a whole number of molecules, so the density comes in steps of 0.63 per nm². A real layer has disorder and gaps that so small a cell can't show.", "Energies are electronic ones, extrapolated to no smearing, with no zero-point, thermal or entropy terms and no spin–orbit coupling. They hold for this slab and coverage, and the slab's size wasn't varied for this case.", "These are calculated steps on ideal slabs, and no forecast of whether or where a film grows, even where the methods agree. A rule that we built on such steps called 22 of 50 published cases of selective deposition rightly (44%), where always saying “no selectivity” gets 25."], "coverages": {"about": "An energy of adding is the equation's, for each molecule that was added since the row before, and is negative where that is favourable. Heights are those of each molecule's top atom above the clean face's four highest heavy atoms. The hidden share and the widest opening (a circle's diameter) are of the molecules' van der Waals spheres, seen from straight above. The spacing is the mean distance to the nearest molecule's foot. Charges are Bader's, for each molecule's largest fragment. All but the energies are r²SCAN+rVV10's.", "in_order": [{"molecules": 0, "per_nm2": 0.0, "dipole_e_Å": 0.04, "work_function_eV": 5.14}, {"molecules": 1, "per_nm2": 0.6, "bonds_to_the_face": {"Si–Ru": {"for_each_molecule": 2.0, "mean_Å": 2.65}, "C–Ru": {"for_each_molecule": 3.0, "mean_Å": 2.1}, "N–Ru": {"for_each_molecule": 1.0, "mean_Å": 2.23}}, "heights_Å": [4.8], "spacing_Å": 13.5, "hidden_share": 0.34, "widest_opening_Å": 7.0, "charge_e": -0.24, "dipole_e_Å": 1.05, "work_function_eV": 3.97}, {"molecules": 2, "per_nm2": 1.3, "bonds_to_the_face": {"C–Ru": {"for_each_molecule": 2.5, "mean_Å": 2.3}, "N–Ru": {"for_each_molecule": 1.0, "mean_Å": 2.42}}, "heights_Å": [5.4, 5.5], "spacing_Å": 7.2, "hidden_share": 0.61, "widest_opening_Å": 6.6, "charge_e": -0.35, "dipole_e_Å": 1.61, "work_function_eV": 3.32}, {"molecules": 3, "per_nm2": 1.9, "is": "the full layer", "bonds_to_the_face": {"C–Ru": {"for_each_molecule": 3.0, "mean_Å": 2.31}, "N–Ru": {"for_each_molecule": 0.3, "mean_Å": 2.38}}, "heights_Å": [5.4, 5.5, 5.7], "spacing_Å": 6.0, "hidden_share": 0.9, "widest_opening_Å": 1.5, "charge_e": -0.39, "dipole_e_Å": 1.69, "work_function_eV": 3.22}, {"molecules": 4, "per_nm2": 2.5, "is": "one more than the full layer", "bonds_to_the_face": {"C–Ru": {"for_each_molecule": 2.0, "mean_Å": 2.26}, "N–Ru": {"for_each_molecule": 0.2, "mean_Å": 2.43}}, "heights_Å": [5.5, 5.6, 7.4, 7.6], "spacing_Å": 4.3, "hidden_share": 0.98, "widest_opening_Å": 0.7, "charge_e": -0.37, "dipole_e_Å": 1.75, "work_function_eV": 3.14}]}, "full_layer": {"criterion": "By our own criterion the layer is full once further molecules would each gain over 1.0 eV less than the first, on average. That is, roughly and within bounds of our own, how much more weakly a molecule could bind and still be taken up and stay at 200 °C.", "molecules": 3, "per_nm2": 1.9, "count_by_each_method_among_the_listed_coverages": {"r²SCAN+rVV10": 3, "rev-vdW-DF2": 3, "optB88-vdW": 3, "RPBE": 3}}, "values": [{"quantity": "the energy of adding the first molecule"}, {"quantity": "the mean energy of adding a molecule, up to the full layer", "eV": {"r²SCAN+rVV10": -1.26, "rev-vdW-DF2": -0.97, "optB88-vdW": -1.01, "RPBE": 1.32}, "agreement": "The slab's 3 methods with dispersion agree on the sign, and span 0.29 eV, or 23% of r²SCAN+rVV10's value. RPBE, without dispersion, has the opposite sign to r²SCAN+rVV10."}], "notes": ["On a 3×3 mesh of k-points, r²SCAN+rVV10 moves the first molecule's energy by +0.06 eV (3%).", "On a 3×3 mesh of k-points, r²SCAN+rVV10 moves the full layer's mean energy by +0.03 eV (2%).", "optB88-vdW's values are less sure, since the program warned of the cell with 4 molecules (density in vacuum).", "rev-vdW-DF2's values are less sure, since the program warned of the cell with 4 molecules (density in vacuum).", "RPBE's values are less sure, since the program warned of the cell with 4 molecules (density in vacuum)."], "structure": {"about": "The full layer as r²SCAN+rVV10 relaxed it, in Å, without the hydrogens on carbon. The vacuum lies along +z.", "cell_in_the_plane": [[13.49, 0.0], [-6.74, 11.68]], "molecules": ["Si -5.75 10.38 15.32; C -5.62 11.33 16.95; C -6.54 11.50 14.06; C -6.79 8.89 15.75; C -2.94 12.22 15.11; C -2.98 10.74 15.43; N -4.06 9.94 14.78; C -3.75 8.51 15.09; C -3.53 8.15 16.55", "Si 2.40 6.87 15.31; C 3.27 6.64 16.96; C 3.78 6.94 14.04; C 1.36 8.41 15.52; C 1.92 3.57 16.63; C 2.09 4.14 15.23; N 1.41 5.42 14.89; C -0.01 5.43 15.31; C -0.34 5.79 16.76", "Si 8.53 3.21 15.62; C 9.56 4.01 16.97; C 9.33 3.80 13.99; C 6.77 3.80 15.81; C 10.20 -0.04 17.05; C 9.94 0.85 15.85; N 8.64 1.50 15.85; C 7.50 0.61 15.74; C 6.80 0.35 17.07"], "atoms_of_the_face_that_they_are_bonded_to": "Ru 12.13 0.76 12.30; Ru 4.07 0.80 12.32; Ru 1.32 0.80 12.29; Ru 10.79 3.12 12.33; Ru 8.08 3.11 12.38; Ru 9.43 5.45 12.34; Ru 4.08 5.46 12.30; Ru 5.40 7.80 12.30; Ru 2.74 7.76 12.33; Ru 6.76 10.17 12.34; Ru -4.02 10.09 12.41"}, "run_times": ["search for a layer's packing with the learned potential PET-MAD and D3(BJ), 5 runs (127 to 235 atoms): 385 to 1,195 s each on 32 vCPUs (AMD EPYC).", "r²SCAN+rVV10 relaxation, with the learned potential PET-MAD choosing the steps, 3 runs (100 to 154 atoms): 84 to 842 s each on 16 vCPUs (AMD EPYC, Intel Xeon).", "r²SCAN+rVV10 single point, with a search for lower electronic states, 7 runs (100 to 208 atoms): 1,034 to 1,673 s each on 16 vCPUs (AMD EPYC).", "anneals by molecular dynamics, and relaxations with a learned potential, and not DFT, 4 runs (127 to 208 atoms): 149 to 189 s each on one shared H100.", "r²SCAN+rVV10 start of a relaxation, with the learned potential PET-MAD choosing the steps, 20 runs (127 to 208 atoms): 133 to 808 s each on 16 vCPUs (AMD EPYC, Intel Xeon).", "r²SCAN+rVV10 relaxation of a molecule in the DFT code, with the learned potential PET-MAD choosing the steps, 2 runs (2 to 28 atoms): 13 to 102 s each on 8 vCPUs (AMD EPYC, Intel Xeon).", "r²SCAN+rVV10 single point of a molecule in the DFT code, with a search for lower electronic states, 2 runs (2 to 28 atoms): 14 to 61 s each on 8 vCPUs (AMD EPYC, Intel Xeon).", "search for a layer's weakest molecule with the learned potential PET-MAD and D3(BJ) (181 atoms): 62 s on 16 vCPUs (AMD EPYC).", "rev-vdW-DF2 single point, with a search for lower electronic states, 5 runs (100 to 208 atoms): 384 to 1,948 s each on 16 vCPUs (AMD EPYC, Intel Xeon).", "optB88-vdW single point, with a search for lower electronic states, 5 runs (100 to 208 atoms): 578 to 1,211 s each on 16 vCPUs (AMD EPYC, Intel Xeon).", "RPBE single point, with a search for lower electronic states, 5 runs (100 to 208 atoms): 387 to 1,121 s each on 16 vCPUs (AMD EPYC, Intel Xeon).", "rev-vdW-DF2 single point of a molecule in the DFT code, with a search for lower electronic states, 2 runs (2 to 28 atoms): 14 to 30 s each on 8 vCPUs (AMD EPYC).", "optB88-vdW single point of a molecule in the DFT code, with a search for lower electronic states, 2 runs (2 to 28 atoms): 14 to 366 s each on 8 vCPUs (AMD EPYC, Intel Xeon).", "RPBE single point of a molecule in the DFT code, with a search for lower electronic states, 2 runs (2 to 28 atoms): 7 to 335 s each on 8 vCPUs (AMD EPYC, Intel Xeon).", "r²SCAN+rVV10 single point, with a search for lower electronic states, 3 runs (100 to 181 atoms): 806 to 940 s each on 32 vCPUs (AMD EPYC)."]}